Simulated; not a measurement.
{"formula": "FeGeIrO6", "space_group": "P-31c", "property": "Bader charges", "method": {"name": "r²SCAN+U (U = 2.5 eV on Fe), with Bader's analysis of the density", "program": "our DFT code", "known_error": "In our tests on over 100 crystals, our DFT code's and VASP's mean charges of an element differed by 0.01 e in the median, and by about 0.3 e at most, in perchlorates, where our DFT code's match a calculation with all the electrons."}, "notes": ["A Bader charge is not an oxidation state: in a salt it's usually smaller, and in an alloy it also counts how the atoms share the space.", "Our own script averages the atoms' charges, and gives any maximum of the density on a bond between two like atoms of a non-metal or metalloid to those atoms.", "Electrons between the atoms, as in an electride, count as an atom's unless the density has a maximum there.", "The values leave out spin–orbit coupling.", "The remaining notes are on the crystal's structure and ground state.", "The magnetic orders were compared without spin–orbit coupling, which is strong on Ir, and can change which is lowest.", "r²SCAN+U can choose the wrong magnetic order, or give one to a crystal that really has none."], "caution": "The crystal's structure or ground state is in some doubt; see the notes after the results.", "values": {"mean_charges_e": {"Fe": 1.99, "Ge": 2.52, "Ir": 2.05, "O": -1.09}, "mean_basin_volumes_Å3": {"Fe": 7.9, "Ge": 6.0, "Ir": 11.2, "O": 11.1}}, "structure": {"cell": {"a": 4.969, "c": 8.597}, "sites": [["Fe", "2b", 0, 0, 0], ["Ge", "2c", "1/3", "2/3", 0.25], ["Ir", "2d", "2/3", "1/3", 0.25], ["O", "12i", 0.0095, 0.3496, 0.131]], "relaxed_in": "r²SCAN+U (U = 2.5 eV on Fe)", "starting_structure": "a calculated one from the Alexandria database"}, "ground_state": {"method": "r²SCAN+U", "program": "our DFT code", "energy_above_hull_meV_per_atom": 86, "magnetic_order": "ferrimagnetic"}, "notes_on_the_results": {"notes": ["The remaining notes are on the crystal's structure and ground state.", "The Ir ions lie on a symmetry axis and, by a rough count from the net moment, may have their d level partly filled, and no run started from a Jahn–Teller distortion that alternates from ion to ion. So r²SCAN+U could have missed a gap that needs such a distortion, or an order of the orbitals or charges.", "The crystal comes out as a metal with its U, which suits insulators: a U favours moments, and an order of charges or orbitals that would open a gap can be missed.", "Spin–orbit coupling takes the ground state's density of states at the Fermi level from 0.17 to 0.12 per eV per atom."]}, "run_times": {"this_property": ["Our DFT code, r²SCAN+U single point with Bader charges (18 atoms, 600 k-points, spin-polarised): 34 s on 16 vCPUs (AMD EPYC)."]}}